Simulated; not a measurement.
{"formula": "YWC2", "space_group": "Pnma", "property": "Seebeck coefficient against doping and temperature", "of": {"carriers": "holes"}, "method": {"name": "Boltzmann equation at a constant relaxation time, on r²SCAN's bands with spin–orbit coupling", "program": "The DFT code and BoltzTraP2 26.3.1", "known_error": "In our tests on six undoped semimetals at 300 K, it had the wrong sign in four, and missed the measured coefficients by 9 to 177 μV/K. In later tests with the DFT code on ScAs and WSi₂, whose bands overlap by over 1 eV, it had the right signs, and missed their small coefficients by up to 7 μV/K. Our only test on a doped crystal whose bands overlap by over 0.1 eV in r²SCAN was Cu₃SbSe₄, which is really a semiconductor, and there it missed measured coefficients by up to 340 μV/K. Our checks add no k-points between the lines that a note describes, so a value can occasionally be off by several times what they show, above all where many bands cross near an edge, as in a supercell."}, "notes": ["Each mass is that of one parabolic band with as many holes and the same conductivity or Seebeck coefficient. Those are of the holes alone, and count the undoped crystal's own among them.", "The values without an axis are for grains of all orientations side by side.", "While one sign of carrier conducts, the coefficient depends on how the relaxation time changes with energy, and not on its length. The second set of values has scattering in proportion to the density of states, which in doped crystals missed measurements by more, nearly always falling short, and sometimes had the wrong sign. Among undoped semimetals it had the measured sign in CoSi, NbP, NbAs, TaAs and ScAs, but on r²SCAN's bands not in Fe₂VAl.", "Doping only moves the Fermi level in the static crystal's bands, which is crude at 10²¹ per cm³. Phonon drag and polarons are left out, and whether the crystal can be so doped or so heated isn't calculated."], "caution": "Some of these results are doubtful; see the notes after them.", "structure": {"cell": {"a": 5.721, "b": 3.379, "c": 10.775}, "sites": [["Y", "4c", 0.0868, 0.25, 0.1372], ["W", "4c", 0.4026, 0.25, 0.8888], ["C", "4c", 0.1587, 0.25, 0.7529], ["C", "4c", 0.2206, 0.25, 0.4824]], "relaxed_in": "r²SCAN", "starting_structure": "a calculated one from the Materials Project"}, "values": {"net_doping_per_cm3": [1e+18, 1e+19, 1e+20, 1e+21], "seebeck_coefficient_microvolt_per_K": {"300 K": [-1, -1, -1, -1], "600 K": [-1, -1, -1, -2], "900 K": [-4, -4, -4, -4]}, "seebeck_coefficient_with_scattering_by_density_of_states_microvolt_per_K": {"300 K": [10, 10, 9, 8], "600 K": [15, 15, 14, 9], "900 K": [12, 12, 12, 9]}, "seebeck_coefficient_by_axis_microvolt_per_K": {"a": {"300 K": [3, 3, 3, 1], "600 K": [9, 9, 9, 5], "900 K": [14, 14, 13, 12]}, "b": {"300 K": [4, 4, 4, 5], "600 K": [9, 9, 9, 8], "900 K": [10, 10, 10, 9]}, "c": {"300 K": [-11, -11, -11, -10], "600 K": [-21, -21, -21, -23], "900 K": [-32, -32, -32, -35]}}, "conductivity_over_relaxation_time_1e18_per_ohm_m_s": {"300 K": [190, 190, 190, 190], "600 K": [190, 190, 190, 190], "900 K": [190, 190, 190, 180]}, "conductivity_over_relaxation_time_by_axis_1e18_per_ohm_m_s": {"a": {"300 K": [100, 100, 100, 100], "600 K": [100, 100, 100, 100], "900 K": [99, 99, 99, 100]}, "b": {"300 K": [270, 270, 270, 280], "600 K": [270, 270, 270, 280], "900 K": [280, 280, 280, 280]}, "c": {"300 K": [190, 190, 190, 180], "600 K": [190, 190, 190, 170], "900 K": [180, 180, 180, 170]}}, "undoped_seebeck_coefficient_microvolt_per_K": {"300 K": -1, "600 K": -1, "900 K": -4}, "undoped_seebeck_coefficient_with_scattering_by_density_of_states_microvolt_per_K": {"300 K": 10, "600 K": 15, "900 K": 12}, "undoped_seebeck_coefficient_by_axis_microvolt_per_K": {"a": {"300 K": 3, "600 K": 9, "900 K": 14}, "b": {"300 K": 4, "600 K": 9, "900 K": 10}, "c": {"300 K": -11, "600 K": -21, "900 K": -32}}, "undoped_conductivity_over_relaxation_time_1e18_per_ohm_m_s": {"300 K": 190, "600 K": 190, "900 K": 190}, "undoped_conductivity_over_relaxation_time_by_axis_1e18_per_ohm_m_s": {"a": {"300 K": 100, "600 K": 100, "900 K": 99}, "b": {"300 K": 270, "600 K": 270, "900 K": 280}, "c": {"300 K": 190, "600 K": 190, "900 K": 180}}, "undoped_carriers_of_each_sign_per_cm3": {"300 K": 1.9e+21, "600 K": 2e+21, "900 K": 2.3e+21}, "fermi_level_below_the_valence_band_top_eV": {"300 K": [0.36, 0.36, 0.37, 0.41], "600 K": [0.37, 0.37, 0.37, 0.41], "900 K": [0.37, 0.37, 0.38, 0.42]}, "conductivity_mass_in_electron_masses": {"300 K": [0.57, 0.57, 0.57, 0.63], "600 K": [0.61, 0.61, 0.61, 0.66], "900 K": [0.67, 0.67, 0.67, 0.72]}, "seebeck_mass_in_electron_masses": {"300 K": [1.1, 1.1, 1.1, 1.1], "600 K": [1.2, 1.2, 1.2, 1.1], "900 K": [1.2, 1.2, 1.2, 1.1]}, "overlap_of_these_bands_eV": 0.67}, "ground_state": {"method": "r²SCAN", "program": "dft", "energy_above_hull_meV_per_atom": 6, "magnetic_order": "none"}, "notes_on_the_results": {"notes": ["The undoped crystal's own electrons and holes change the coefficient by 10 μV/K or more up to 10²¹ per cm³ at 300 K, up to 10²¹ at 600 K and up to 10²¹ at 900 K, and the second set's often at heavier doping and lower temperature too. Those values, of which some even have their sign reversed, hang on the overlap, and on giving electrons and holes the same relaxation time. r²SCAN can close a real gap. HSE06 gives these bands no gap.", "The bands have an overlap of 0.67 eV, against an overlap of 0.73 eV without spin–orbit coupling. A narrow gap or an overlap can change much with the method, and these results with it.", "Within 0.3 eV of their top, the valence bands have maxima at a point near k = (0.47, 0.01, 0.06) (one valley), at a point near k = (0.08, 0.01, 0.31) (4 valleys, 0.07 eV lower) and at a point near k = (0.5, 0.5, 0.42) (2 valleys, 0.15 eV lower). Here k is in the reciprocal axes of the conventional cell. Valleys with a barrier of under 15 meV between them count as one. Where two bands cross, the interpolation can make the crossing look like a valley.", "The sums count the calculated bands' states within 1.2 eV of the band edges, with BoltzTraP2's limit on the Fermi function's argument (fd._FD_XMAX) set to 60. For the second set, our script finds the mean squared velocity at each energy in bins of 0.005 meV, on up to eight randomly shifted k-meshes.", "BoltzTraP2 interpolated the bands from 2,519 k-points that symmetry leaves distinct, and misses further points in and around the overlap by about 3 meV. The crystal's lattice planes lie up to 10.8 Å apart, so each k-point near a band edge was put on a line of 12 across the zone, at right angles to those planes. As a check, the sums were repeated with lines of half as many, and with a Fourier series that is smoother from one line to the next, and on a coarser mesh of the interpolated bands, each time with other random shifts. That changes the given tables of Seebeck coefficients and conductivities by 3% or less, with a coefficient's size taken as at least 86 μV/K and at most 500.", "If the real crystal has a gap, even HSE06 may leave it too narrow or closed, since the structure was relaxed without one, which can move the bonds that set it.", "The undoped values hang on the overlap, and the coefficient above all on the assumption that electrons and holes have the same relaxation time. At 300, 600 and 900 K the two sets disagree even in its sign, so the bands alone don't settle it.", "No doping that was calculated gives the coefficient the carriers' own sign, so they have no power factor."]}, "run_times": {"this_property": ["r²SCAN+SOC single point with band energies, 12 runs (16 atoms, 252 k-points): from 30 s (bands at 48 k-points) to 2.3 min (bands at 246 k-points) on 16 vCPUs, summing to 20 min.", "BoltzTraP2, band interpolation and Boltzmann transport, 4 runs (16 atoms, 12 bands): from 73 s to 3.1 min (both of those: 2,519 irreducible k-points) on 4 vCPUs, summing to 7.8 min.", "BoltzTraP2, band interpolation and search for valleys (16 atoms, 12 bands, 807 irreducible k-points): 20 s on 4 vCPUs (Intel Xeon).", "Together these used 5.8 vCPU-hours."]}}